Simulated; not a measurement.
{"material": "amorphous Sb₂₇Ge₈Se₅₇Te₈", "family": "infrared chalcogenide glasses", "design": {"base": "Se", "second": "Te", "second_percent": 8, "third": "Ge", "third_percent": 8, "fourth": "Sb", "fourth_percent": 27}, "nominal_atomic_percent": {"Ge": 8.0, "Sb": 27.0, "Se": 57.0, "Te": 8.0}, "method": "One cell of this glass, which learned potentials quenched from the melt and DFT then relaxed. One cell's values scatter about the glass's. The melts were cooled under a load, which was chosen to bring six trial glasses near their measured densities. So fast a quench leaves more disorder than a real glass has, and the composition may really crystallise or unmix. VASP then calculated the cells in r²SCAN+rVV10 at one k-point, without spin. A learned potential proposes how the ions follow a strain or a field, and directions in which it slides are pinned. That can leave one cell's modulus a fifth too high. The moduli are Voigt's averages, an upper bound. Neighbours are counted within 0.4 Å of the sum of their covalent radii but not across four-membered rings, and their means are over the atoms. The mean bond length averages each kind of bond's median. The formation energy is from the elements' crystals and molecules, with no correction. The electrons' responses are plain r²SCAN's. The spectrum is of independent electrons on a finer mesh, with the empty bands raised by HSE06's shift. Tauc's line is fitted where α is 100,000 to 400,000 per cm. The index is at 1550 nm, from that spectrum alone. The index leaves out the defects' absorption, below the Tauc gap or under 0.25 eV in r²SCAN. A nearly gapless cell's index can be a fifth from the others'.", "check_against_measurements": {"summary": "Against measurements on chalcogenide films and glasses, this method's mean error, and its root-mean-square error in a change, were: density 3% low and 4% (32 cases, and 1 with no value); Young's modulus 14% low and 20% (32 cases); index 7% high and 11% (18 cases); dielectric constant κ 4% high and 24% (8 cases, and 2 with no value); Tauc gap 22% low and 29% (27 cases). Over amorphous materials of all sorts, they were 1% high and 2% for 50 bond lengths, and 1% high and 13% for 53 coordination numbers. Between like materials the Tauc gap did no better than predicting no change. There were too few cases to judge dielectric constant κ. No formation energy or thermal conductivity was compared.", "properties": {"density": {"bar": "met", "least_change_taken_as_resolved": "10%"}, "Young's modulus": {"bar": "missed, with an error in a change of 20%, against a bar of 13% and 44% for predicting no change", "least_change_taken_as_resolved": "22%"}, "refractive index": {"bar": "missed, with an error in a change of 11%, against a bar of 3.5% and 22% for predicting no change", "least_change_taken_as_resolved": "13%"}, "mean bond length": {"bar": "missed, with an error in a change of 2.7% among films, against a bar of 2% and 22% for predicting no change", "least_change_taken_as_resolved": "4%"}, "mean coordination number": {"bar": "missed, with an error in a change of 13% (15% among films), against a bar of 10% and 69% for predicting no change", "least_change_taken_as_resolved": "17%"}}, "failed": {"Tauc gap, between like materials": "an error in a change of 29%, against a bar of 9% and 24% for predicting no change"}}, "atoms_in_the_cell": {"Ge": 8, "Sb": 28, "Se": 58, "Te": 8}, "density_g_per_cm3": 5.043, "youngs_modulus_gpa": 19.244, "mean_coordination": 2.49, "mean_bond_length_angstrom": 2.587, "formation_energy_ev_per_atom": -0.167, "refractive_index": 3.142, "tauc_gap_ev": 1.328, "bulk_modulus_gpa": 14.853, "shear_modulus_gpa": 7.494, "hse06_gap_between_levels_at_gamma_ev": 1.473, "failures": ["It gave no response to a field. The electrons didn't reach self-consistency."], "structure_from_the_learned_potential": {"cubic_cell_side_angstrom": 14.671, "positions_angstrom": {"Ge": [[10.749, 1.962, 4.992], [13.897, 6.658, 14.619], [8.291, 3.736, 2.915], [1.575, 12.61, 4.146], [7.656, 4.517, 11.93], [12.515, 14.53, 9.555], [11.153, 2.933, 7.985], [8.829, 12.881, 12.308]], "Sb": [[0.454, 5.163, 6.42], [12.157, 7.424, 7.274], [13.968, 12.92, 7.011], [0.815, 14.43, 1.439], [11.519, 10.797, 10.502], [8.097, 13.947, 5.783], [13.34, 7.569, 11.25], [8.323, 5.347, 8.766], [3.044, 0.438, 10.478], [10.088, 9.261, 4.625], [6.147, 0.456, 13.229], [8.13, 0.177, 2.132], [1.127, 11.618, 10.583], [5.544, 1.81, 7.421], [3.782, 5.309, 11.345], [12.34, 12.54, 0.203], [11.575, 9.285, 0.896], [3.875, 7.126, 7.93], [0.789, 3.374, 13.279], [2.768, 10.551, 6.562], [6.48, 8.939, 5.921], [6.27, 6.403, 0.995], [4.485, 10.427, 11.388], [2.123, 4.645, 2.256], [12.43, 1.074, 13.115], [13.731, 7.277, 3.566], [2.404, 8.854, 13.704], [3.355, 1.815, 4.228]], "Se": [[8.607, 11.428, 6.644], [1.568, 6.661, 4.639], [7.554, 5.948, 3.288], [13.648, 5.164, 1.739], [11.462, 13.314, 7.877], [12.711, 5.54, 5.324], [5.525, 4.044, 12.879], [6.493, 12.5, 12.768], [9.678, 10.667, 12.406], [13.485, 10.001, 12.192], [7.349, 12.787, 3.576], [1.282, 10.275, 4.44], [4.929, 10.871, 5.156], [11.883, 11.345, 2.489], [2.342, 13.128, 6.37], [2.788, 3.049, 0.172], [10.642, 14.515, 4.146], [0.308, 0.824, 12.775], [5.064, 6.717, 5.679], [9.411, 14.555, 13.759], [10.627, 3.673, 3.309], [0.151, 6.985, 8.205], [1.016, 6.376, 13.123], [3.227, 11.478, 13.456], [5.392, 1.302, 9.976], [0.972, 2.739, 3.645], [5.674, 0.24, 1.059], [8.816, 13.611, 10.018], [2.042, 3.371, 10.964], [11.082, 8.277, 9.933], [3.549, 0.172, 12.987], [2.72, 8.299, 1.658], [4.896, 4.962, 9.002], [9.162, 2.505, 6.767], [12.725, 2.256, 6.357], [7.174, 1.924, 3.993], [5.542, 14.09, 6.5], [7.724, 3.06, 0.67], [14.514, 10.793, 8.441], [4.439, 3.993, 3.334], [12.439, 13.463, 11.707], [2.241, 9.247, 10.595], [10.92, 7.529, 2.726], [11.054, 5.15, 8.884], [14.199, 8.826, 0.91], [11.417, 1.869, 10.083], [0.057, 0.052, 8.754], [9.555, 7.392, 6.279], [3.077, 2.339, 6.804], [8.047, 6.656, 11.017], [12.402, 0.346, 0.985], [8.134, 3.104, 10.077], [11.935, 6.614, 13.277], [4.724, 8.02, 12.94], [14.305, 13.864, 3.733], [0.223, 12.213, 0.194], [3.018, 13.205, 2.412], [3.466, 12.467, 9.607]], "Te": [[5.769, 10.921, 0.411], [9.436, 4.226, 13.863], [8.259, 10.105, 1.368], [5.956, 8.906, 8.697], [8.54, 11.192, 9.193], [12.709, 9.745, 5.546], [5.138, 8.743, 2.27], [8.386, 7.812, 14.464]]}}, "structure_relaxed_by_dft": {"cubic_cell_side_angstrom": 14.672, "positions_angstrom": {"Ge": [[10.846, 1.81, 5.197], [13.971, 6.787, 14.397], [8.441, 3.784, 3.279], [1.423, 12.487, 3.811], [8.048, 4.534, 12.307], [12.672, 14.618, 9.587], [11.527, 3.022, 8.029], [8.483, 12.992, 12.041]], "Sb": [[0.949, 4.914, 6.154], [12.414, 7.637, 7.123], [13.804, 12.795, 6.908], [0.329, 14.543, 1.403], [11.085, 10.987, 10.377], [8.055, 13.857, 6.08], [13.14, 7.846, 10.99], [8.646, 5.29, 9.081], [2.766, 0.926, 10.681], [10.048, 8.933, 4.378], [6.284, 0.557, 13.388], [8.133, 0.258, 2.406], [0.893, 11.719, 10.4], [5.742, 1.736, 7.742], [4.082, 5.566, 11.84], [12.0, 12.522, 14.656], [11.326, 9.016, 0.56], [3.883, 7.405, 8.313], [0.66, 3.287, 13.144], [2.656, 10.457, 6.385], [6.603, 8.666, 5.975], [6.421, 6.395, 1.557], [4.317, 10.888, 10.855], [2.228, 4.433, 2.264], [11.765, 1.132, 13.12], [13.874, 7.288, 3.296], [2.497, 8.939, 13.298], [3.69, 1.699, 4.285]], "Se": [[8.776, 11.364, 6.609], [1.867, 6.295, 4.131], [7.782, 6.023, 3.774], [13.771, 5.224, 1.509], [11.447, 13.524, 7.925], [13.141, 5.636, 5.344], [5.881, 4.245, 13.227], [6.185, 12.7, 12.605], [9.397, 10.807, 12.391], [13.189, 10.198, 12.042], [7.036, 13.036, 3.806], [1.564, 10.102, 3.938], [5.127, 10.769, 5.602], [11.146, 11.151, 2.085], [2.27, 13.005, 5.986], [2.854, 2.59, 14.383], [10.593, 14.379, 4.314], [14.446, 0.93, 12.759], [4.884, 6.694, 6.042], [9.077, 14.501, 13.752], [10.767, 3.59, 3.582], [1.266, 6.833, 7.845], [1.091, 6.558, 12.886], [2.978, 11.85, 12.842], [5.193, 1.677, 10.287], [1.23, 2.428, 3.713], [5.753, 0.088, 1.173], [8.867, 13.848, 9.912], [1.842, 3.383, 10.846], [10.905, 8.43, 9.729], [3.288, 0.453, 13.312], [2.93, 7.158, 1.008], [4.939, 5.268, 9.401], [9.443, 2.357, 7.115], [12.949, 2.219, 6.303], [7.26, 1.983, 4.3], [5.628, 13.902, 7.164], [7.81, 3.222, 1.035], [14.305, 10.62, 8.282], [4.612, 3.888, 3.154], [12.238, 13.553, 11.695], [2.066, 9.279, 10.599], [11.102, 7.267, 2.564], [11.37, 5.265, 8.888], [14.04, 8.944, 0.72], [12.385, 2.24, 10.069], [0.208, 14.356, 8.735], [10.037, 7.097, 6.202], [3.388, 2.404, 6.818], [8.508, 6.619, 11.327], [11.906, 0.273, 0.961], [8.483, 3.069, 10.503], [12.022, 6.531, 13.035], [4.846, 8.055, 12.47], [13.986, 13.567, 3.643], [14.561, 12.275, 0.177], [2.695, 13.489, 2.113], [3.141, 12.437, 9.116]], "Te": [[4.986, 10.674, 1.131], [9.72, 4.228, 14.33], [7.652, 10.587, 1.643], [6.977, 8.473, 8.723], [8.122, 11.2, 9.068], [12.581, 9.81, 5.216], [4.483, 8.349, 2.64], [8.085, 8.237, 0.136]]}}, "run_times": ["melt and quench on a learned NEP in LAMMPS, and an anneal on PET-MAD-S 1.6, 6 runs (98 to 102 atoms): 702 to 766 s each on 4 vCPUs (Intel Xeon).", "r²SCAN+rVV10 relaxation in VASP, 6 runs (98 to 102 atoms): 757 to 1,343 s each on 16 vCPUs (AMD EPYC, Intel Xeon).", "r²SCAN response to a field in VASP, 3 runs (98 to 102 atoms): 1,241 to 2,827 s each on 16 vCPUs (AMD EPYC, Intel Xeon).", "r²SCAN+rVV10 force constants in VASP, 3 runs (98 to 102 atoms): 472 to 1,036 s each on 16 vCPUs (AMD EPYC).", "r²SCAN+rVV10 elastic constants in VASP, 6 runs (98 to 102 atoms): 633 to 1,860 s each on 16 vCPUs (AMD EPYC, Intel Xeon).", "HSE06 levels in VASP, 4 runs (98 to 102 atoms): 193 to 251 s each on 16 vCPUs (AMD EPYC, Intel Xeon).", "r²SCAN optical spectrum in VASP, 4 runs (98 to 102 atoms): 453 to 762 s each on 16 vCPUs (AMD EPYC, Intel Xeon).", "r²SCAN response to a field in VASP, with no result: 4,746 s on 16 vCPUs (Intel Xeon)."]}